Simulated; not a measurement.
{"formula": "Co4Ga", "space_group": "P-1", "property": "magnetic moments under pressure", "method": {"name": "r²SCAN, from cells of slightly less and more volume with the shape and atoms relaxed, at 0 K", "program": "dft", "known_error": "In our tests of r²SCAN on three strongly magnetic metals, the net moment's fall with pressure was within 12% of the measured one in two of them, but three times too small in YFe₂, and in 29 crystals whose d ln m/d ln V was 1 or more, another meta-GGA found no magnetic order in half, and typically differed by a factor of two in the rest."}, "notes": ["The remaining notes are on the crystal's structure and ground state.", "r²SCAN puts the magnetic metals Cr, Fe and Co too low in energy beside many of their compounds, so one that has been made can seem unstable, most of all where that element is among its competing phases.", "r²SCAN can give a metal moments that are too large, or that the real one lacks, and can choose the wrong order."], "caution": "The crystal's structure or ground state is in some doubt; see the notes after the results.", "values": {"log_moment_slope_with_log_volume": 0.49, "hydrostatic_bulk_modulus_GPa": 183}, "structure": {"cell": {"a": 4.39, "b": 6.689, "c": 8.681, "alpha": 101.53, "beta": 98.73, "gamma": 109.93}, "sites": [["Co", "2i", 0.0007, 0.2479, 0.3766], ["Co", "2i", 0.0036, 0.7513, 0.1249], ["Co", "2i", 0.197, 0.1444, 0.6262], ["Co", "2i", 0.1982, 0.6453, 0.8782], ["Co", "2i", 0.3956, 0.5474, 0.624], ["Co", "2i", 0.4022, 0.051, 0.3762], ["Co", "2i", 0.4025, 0.0511, 0.8743], ["Co", "2i", 0.4106, 0.5557, 0.1229], ["Ga", "2i", 0.2018, 0.6509, 0.3733], ["Ga", "2i", 0.2082, 0.1589, 0.1297]], "relaxed_in": "r²SCAN", "starting_structure": "a calculated one from the Alexandria database"}, "ground_state": {"method": "r²SCAN", "program": "dft", "energy_above_hull_meV_per_atom": 52, "magnetic_order": "ferromagnetic", "kind_of_order_is_decided_in_this_method": false}, "notes_on_the_results": {"notes": ["With 2% less and more volume (steps of 0.02 in ln V), and the shape and atoms relaxed, in the same magnetic order, the pressure changes by +3.83 and −3.50 GPa, which is a bulk modulus of 183 GPa. Each 1% of volume changes a by 0.34%, b by 0.33% and c by 0.32%, and the angles too.", "The integral of the spin density's size, which is 1.53 μB per atom, changes by −1.00% when squeezed and by +0.94% when stretched, so d ln m/d ln V is 0.49. The net moment changes by −0.060 and +0.054 μB per formula unit.", "The remaining notes are on the crystal's structure and ground state.", "The search of magnetic orders also led to another form, with space group P2_1/c and 11.43 Å³ per atom, which is 43 meV per atom lower, and which the energy above the hull doesn't count.", "The magnetic order is undecided, since the lowest states are too close to rank with confidence."]}, "run_times": {"this_property": ["r²SCAN relaxation in a fixed cell, 11 runs (20 atoms, 440 k-points, spin-polarised): from 1.9 min (2 steps) to 8.6 min (3 steps) on 16 vCPUs, summing to 57 min."]}}